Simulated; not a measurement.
{"formula": "Sb2Te2Se", "space_group": "R-3m", "property": "lattice thermal conductivity", "of": {"temperature_K": 300}, "method": {"name": "the phonons' Boltzmann equation with three-phonon, four-phonon and isotope scattering, and wave-like tunnelling between branches, on forces from r²SCAN+rVV10", "program": "The DFT code, phono3py 4.13 and FourPhonon 1.3, with our own scripts for the force constants", "known_error": "In our test of r²SCAN+rVV10 near 300 K on 14 crystals of layers or chains, and none of molecules, it was typically a factor of 1.4 from the measured value, and mostly too high."}, "notes": ["The conductivity is a mean over directions, for the perfect lattice as it is at 0 K, whether or not that survives to this temperature.", "The force constants were fitted to the forces in 114 randomly displaced supercells, without the long-range forces of Born charges, for which the crystal's gap in r²SCAN+rVV10 is too narrow.", "Across weak bonds the value is the least sure: in three layered crystals, other random supercells moved it by 11 to 24%, and the ratio of the best direction to the worst by up to 37%.", "The strongest bonds set the cubic forces' share, which says little of a loosely held atom.", "The carriers' medians are weighted by the heat that each mode carries, and that of the free path needn't be the product of the other two. These medians follow whichever modes still carry the heat, so more scattering can raise them.", "The carriers' speed along a direction is only its part that way, and the figures that name no direction are of the mean.", "Branches are counted from the lowest at each wavevector.", "The phonons' mesh has 2,601 wavevectors, and a listed mode's share of the heat is that of all its equivalent wavevectors together. The modes nearest Γ also stand for the longer waves that the mesh misses, so their shares, and those of the lowest frequencies, depend on the mesh.", "Tunnelling between branches is in the conductivity, and is left out of the shares of the heat and of the medians. Tunnelling isn't calculated again for any figure in grains, with one isotope or without four-phonon scattering.", "The grains' walls are taken to scatter every phonon.", "Wavevectors q are in the reciprocal axes of the conventional cell.", "The values leave out spin–orbit coupling.", "The remaining notes are on the crystal's structure and ground state.", "The ground state's two gaps alone don't show whether spin–orbit coupling has inverted the bands.", "Without spin–orbit coupling, a narrow gap in r²SCAN+rVV10 of a compound of Sb, Te, Hg or Tl can be too wide as well as too narrow.", "With spin–orbit coupling a gap in r²SCAN+rVV10 is usually too narrow, unless the bands are inverted, so it needn't be nearer the real one than the gap without."], "caution": "The crystal's structure or ground state is in some doubt; see the notes after the results.", "structure": {"cell": {"a": 4.199, "c": 30.501}, "sites": [["Sb", "6c", 0, 0, 0.3919], ["Te", "6c", 0, 0, 0.218], ["Se", "3a", 0, 0, 0]], "relaxed_in": "r²SCAN+rVV10", "starting_structure": "a measured one from the Crystallography Open Database"}, "values": {"conductivity_W_per_m_K": 1.9, "conductivity_by_axis_W_per_m_K": {"a": 2.5, "b": 2.5, "c": 0.66}, "isotopically_pure_conductivity_W_per_m_K": 1.9, "conductivity_in_100_nm_grains_W_per_m_K": 1.4, "lattice_thermal_diffusivity_mm2_per_s": 1.4, "isochoric_heat_capacity_MJ_per_m3_K": 1.31, "heat_carriers": {"median_free_path_nm": 21, "median_speed_km_per_s": 1.5, "median_lifetime_ps": 13, "percent_of_heat_capacity_that_carries_half_the_heat": 1.9}, "heat_carriers_along_the_best_direction": {"median_speed_km_per_s": 1.3, "median_lifetime_ps": 11, "percent_of_heat_capacity_that_carries_half_the_heat": 1.5}, "heat_carriers_along_the_worst_direction": {"median_speed_km_per_s": 0.88, "median_lifetime_ps": 67, "percent_of_heat_capacity_that_carries_half_the_heat": 0.07}, "frequency_below_which_heat_is_carried_cm-1": {"50%": 32, "90%": 103}, "percent_of_heat_by_frequency_cm-1": {"0 to 20": 27, "20 to 40": 33, "40 to 60": 13, "60 to 80": 8, "80 to 100": 7, "100 to 120": 5, "120 to 140": 3, "over 140": 3}, "percent_of_heat_by_branch": {"1": 24, "2": 23, "3": 25, "4": 3, "5": 3, "6": 3, "7 to 15": 19}, "modes_that_carry_the_most_heat": [{"branch": 3, "at": "q = (1/17, 0, 0)", "equivalent_wavevectors": 6, "frequency_cm-1": 19, "speed_km_per_s": 3.4, "lifetime_ps": 41, "percent_of_heat": 3.5}, {"branch": 3, "at": "q = (1/17, 0, 1/3)", "equivalent_wavevectors": 6, "frequency_cm-1": 19, "speed_km_per_s": 3.1, "lifetime_ps": 57, "percent_of_heat": 3.1}, {"branch": 3, "at": "q = (0, 0, 1/3)", "equivalent_wavevectors": 2, "frequency_cm-1": 8, "speed_km_per_s": 2.2, "lifetime_ps": 340, "percent_of_heat": 2.7}, {"branch": 3, "at": "q = (0, 1/17, 1/3)", "equivalent_wavevectors": 6, "frequency_cm-1": 22, "speed_km_per_s": 3.2, "lifetime_ps": 35, "percent_of_heat": 2.0}, {"branch": 1, "at": "q = (1/17, 0, 0)", "equivalent_wavevectors": 6, "frequency_cm-1": 9, "speed_km_per_s": 1.8, "lifetime_ps": 88, "percent_of_heat": 2.0}, {"branch": 2, "at": "q = (1/17, 0, 0)", "equivalent_wavevectors": 6, "frequency_cm-1": 11, "speed_km_per_s": 2.0, "lifetime_ps": 59, "percent_of_heat": 1.8}, {"branch": 2, "at": "q = (0, 1/17, 1/3)", "equivalent_wavevectors": 6, "frequency_cm-1": 10, "speed_km_per_s": 1.7, "lifetime_ps": 94, "percent_of_heat": 1.7}, {"branch": 1, "at": "q = (0, 1/17, 1/3)", "equivalent_wavevectors": 6, "frequency_cm-1": 9, "speed_km_per_s": 1.4, "lifetime_ps": 140, "percent_of_heat": 1.5}], "heat_capacity_weighted_anharmonic_linewidth_percent_of_frequency": 3.5, "cubic_forces_at_classical_thermal_displacements_percent_of_harmonic": 19, "four_phonon_percent_of_heat_carrying_phonons_scattering": 10, "tunnelling_percent_of_conductivity": 9}, "ground_state": {"method": "r²SCAN+rVV10", "program": "dft", "energy_above_hull_meV_per_atom": 0, "magnetic_order": "none"}, "notes_on_the_results": {"notes": ["The conductivity would be 12% higher without four-phonon scattering, and 1% lower in the relaxation-time approximation.", "Our own correction for the longest sound waves, which phono3py's mesh samples poorly, gives 8% of the conductivity.", "A separate calculation of its harmonic spectrum, by frozen waves, found no imaginary mode at its own wavevectors.", "The remaining notes are on the crystal's structure and ground state.", "Learned potentials relaxed some other structures of this formula and put them higher, and DFT didn't calculate them, so one may still be lower."]}, "run_times": {"this_property": ["Drawing of randomly displaced supercells: 1 s on 4 vCPUs (Intel Xeon).", "r²SCAN+rVV10 single point, 118 runs: from 14 s (20 atoms, 24 k-points) to 91 s (30 atoms, 18 k-points) on 16 vCPUs, summing to 57 min.", "phono3py and FourPhonon, phonon Boltzmann transport with three-phonon scattering and randomly sampled four-phonon processes, after a fit of force constants to given forces (5 atoms, 2,601 three-phonon q-points): 5.2 min on 16 vCPUs (AMD EPYC).", "Together these used 17 vCPU-hours."]}}